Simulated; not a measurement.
{"formula": "K2NaCrF6", "space_group": "Fm-3m", "property": "orbital make-up of the electronic states", "method": {"name": "r²SCAN+U (U = 1 eV on Cr), with Löwdin's projections of the states", "program": "our DFT code", "known_error": "In our tests on eleven compounds of Cr to Ni, VASP's U, which acts on other orbitals than our DFT code's, gave the d states 1 to 9 points more of the valence edge, in one made the lowest empty state another band's, and moved the d states' centre up by up to 0.4 eV and the anion's p down by up to 0.6 in the five where those were compared, while another choice of orbitals often changes a share by 10 to 60% of itself."}, "notes": ["Our DFT code projects the states on free atoms' orbitals, made orthogonal by Löwdin's method, and our own script averages over energy, so counts and shares are approximate.", "A shell's centre is the mean energy of the middle 80% of its filled states, over all its element's atoms, and its marks are the means around their 10% and 90% points. Its count includes its share of the bonds, so a formally empty shell has one too.", "What a shell has below the lowest energy that is counted, as in the 2s bands of N, O and F, is left out, so its count can be short.", "Energies are from the valence-band top, and states are counted down to −12 eV, or −17 for K 3p. A shell may have gaps between its marks, so its centre is a mean and needn't be a level. Weight in a distant band can pull a mark far out, and the centre too.", "The U lowers the filled states of the shell that it acts on and raises the empty ones, so these figures depend on its size.", "The shares of the highest filled and the lowest empty state are means over any states that are degenerate with them. Those within 0.3 eV can differ, since a flatter band nearby can outweigh that state.", "The rest of the states lies in shells that aren't named, such as most elements' outer s, or in no orbital, as between the atoms. Most metals' empty p shells aren't projected on, so their neighbours' counts and shares take in part of that weight.", "The remaining notes are on the crystal's structure and ground state.", "In our tests on five chlorides and bromides, the gap in r²SCAN with a U was up to 1.5 eV too narrow. We have tested no fluoride, whose gap may be several eV too narrow.", "r²SCAN+U can choose the wrong magnetic order, or give one to a crystal that really has none."], "caution": "The crystal's structure or ground state is in some doubt; see the notes after the results.", "values": {"filled_shells": {"K 3p": {"electrons_per_atom": 6.0, "centre_eV": -11.73, "lower_mark_eV": -11.8, "upper_mark_eV": -11.7}, "Cr 3d": {"electrons_per_atom": 3.9, "centre_eV": -2.06, "lower_mark_eV": -4.7, "upper_mark_eV": 0.0}, "F 2p": {"electrons_per_atom": 5.7, "centre_eV": -3.5, "lower_mark_eV": -4.7, "upper_mark_eV": -2.5}}, "shares_within_0.3_eV_of_the_valence_band_top_percent": {"Cr 3d": 69, "F 2p": 27, "the rest": 4}, "shares_within_0.3_eV_of_the_conduction_band_bottom_percent": {"Cr 3d": 74, "F 2p": 19, "the rest": 7}, "shares_of_the_highest_filled_state_percent": {"Cr 3d": 68, "F 2p": 29, "the rest": 3}, "shares_of_the_lowest_empty_state_percent": {"Cr 3d": 75, "F 2p": 15, "the rest": 9}, "other_spins_edge_below_the_valence_band_top_eV": 2.28, "other_spins_edge_above_the_conduction_band_bottom_eV": 0.85, "top_and_bottom_have_opposite_spins": false}, "structure": {"cell": {"a": 8.239}, "sites": [["K", "8c", 0.25, 0.25, 0.25], ["Na", "4a", 0, 0, 0], ["Cr", "4b", 0.5, 0.5, 0.5], ["F", "24e", 0.2682, 0, 0]], "relaxed_in": "r²SCAN+U (U = 1 eV on Cr)", "starting_structure": "a measured one from the Crystallography Open Database"}, "ground_state": {"method": "r²SCAN+U", "program": "our DFT code", "energy_above_hull_meV_per_atom": 0, "magnetic_order": "ferromagnetic", "kind_of_order_is_decided_in_this_method": false}, "notes_on_the_results": {"notes": ["The highest energy at which K 3p holds most of the states is −11.65 eV, and the next band begins 6.20 eV above that.", "The remaining notes are on the crystal's structure and ground state.", "The magnetic order is undecided, since the lowest states are too close to rank with confidence.", "The gap depends on the order: in r²SCAN+U and on the same k-points, another state, with opposed spins and no net moment, has a gap that is 0.07 eV wider."]}, "run_times": {"this_property": ["Our DFT code, r²SCAN+U single point with density of states (10 atoms, 6×6×6 k-mesh, 12×12×12 k-mesh for the density of states, spin-polarised): 11 s on 16 vCPUs (AMD EPYC)."]}}